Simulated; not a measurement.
{"formula": "Ba5Zn", "space_group": "C2/m", "property": "orbital make-up of the electronic states", "method": {"name": "r²SCAN, with Löwdin's projections of the states", "program": "our DFT code", "known_error": "In our tests on 61 crystals, our DFT code and VASP agreed within 0.05 eV on a centre and 1 point on a share nine times in ten, but another choice of orbitals often changes a share by 10 to 60% of itself, and typically moves a centre by 0.1 eV, or by 0.3 for an early metal's d and 0.7 for a metal's p."}, "notes": ["Our DFT code projects the states on free atoms' orbitals, made orthogonal by Löwdin's method, and our own script averages over energy, so counts and shares are approximate.", "A shell's centre is the mean energy of the middle 80% of its filled states, over all its element's atoms, and its marks are the means around their 10% and 90% points. Its count includes its share of the bonds, so a formally empty shell has one too.", "In our tests against measurement (in arXiv:1505.05245 and arXiv:2007.11150), r²SCAN put the d states of Zn and Cd 1.6 to 3.2 eV too high.", "Energies are from the Fermi level, and states are counted down to −17 eV. A shell may have gaps between its marks, so its centre is a mean and needn't be a level. Weight in a distant band can pull a mark far out, and the centre too.", "Densities of states are of both spins, and are converged to about 5%, except beside narrow peaks and in dips. Those at the Fermi level are averaged over about 0.1 eV, so beside a steep edge they take in its tail.", "The rest of the states lies in shells that aren't named, such as most elements' outer s, or in no orbital, as between the atoms. Most metals' empty p shells aren't projected on, so their neighbours' counts and shares take in part of that weight.", "The empty d shell of Ba is projected on for the shares, and not for the counts.", "The d shell of Ba is wide enough to take in part of the neighbours' states, so its weight at the Fermi level can be too high.", "These states are calculated without spin–orbit coupling, which would split Ba 5p.", "The remaining notes are on the crystal's structure and ground state.", "r²SCAN can give a metal moments that are too large, or that the real one lacks, and can choose the wrong order."], "structure": {"cell": {"a": 15.238, "b": 4.314, "c": 10.99, "beta": 115.03}, "sites": [["Ba", "2a", 0, 0, 0], ["Ba", "4i", 0.3344, 0, 0.2287], ["Ba", "4i", 0.3774, 0, 0.6191], ["Zn", "2c", 0, 0, 0.5]], "relaxed_in": "r²SCAN", "starting_structure": "a calculated one from the Alexandria database"}, "values": {"filled_shells": {"Ba 5p": {"electrons_per_atom": 6.0, "centre_eV": -14.59, "lower_mark_eV": -14.9, "upper_mark_eV": -14.3}, "Zn 3d": {"electrons_per_atom": 10.0, "centre_eV": -7.07, "lower_mark_eV": -7.1, "upper_mark_eV": -7.0}}, "states_at_the_fermi_level_per_eV_per_atom": 1.0, "mean_states_per_eV_per_atom_in_ranges_from_the_fermi_level": {"−1.5 to 0 eV": 0.99, "−0.3 to 0 eV": 1.0, "0 to 0.3 eV": 1.12, "0 to 1.5 eV": 1.48}, "shares_at_the_fermi_level_percent": {"Ba 5d": 79, "the rest": 21}, "states_at_the_fermi_level_per_eV_per_atom_of_its_element": {"Ba 5d": 0.95, "Zn 3d": 0.007}}, "ground_state": {"method": "r²SCAN", "program": "our DFT code", "energy_above_hull_meV_per_atom": 24, "magnetic_order": "ferromagnetic"}, "notes_on_the_results": {"notes": ["Within 1.5 eV of the Fermi level the density of states, per eV and atom and averaged over about 0.1 eV, is highest (1.98) at +1.45 eV. Within 1.5 eV of the Fermi level it is lowest (0.32) at the lower end of that range.", "The remaining notes are on the crystal's structure and ground state.", "The crystal lies 24 meV per atom above another structure of this formula, one from Alexandria in space group P4/mmm."]}, "run_times": {"this_property": ["Our DFT code, r²SCAN single point with density of states, 4 runs (6 atoms, 9×9×9 k-mesh, 17×17×17 k-mesh for the density of states, spin-polarised): 6.8 to 16 min each on 16 vCPUs (AMD EPYC), summing to 45 min.", "Of these, the runs added for the analysis of the shells (methods run: r²SCAN) used 5.6 vCPU-hours.", "Of these, the runs added for the analysis of the Fermi level (methods run: r²SCAN) used 6.4 vCPU-hours.", "A calculation may also rest on runs that weren't added for it."]}}